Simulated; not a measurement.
{"formula": "Au3NbTe2Se2", "space_group": "Cmm2", "property": "Bader charges", "method": {"name": "r²SCAN+rVV10, with Bader's analysis of the density", "program": "our DFT code", "known_error": "In our tests on over 100 crystals, our DFT code's and VASP's mean charges of an element differed by 0.01 e in the median, and by about 0.3 e at most, in perchlorates, where our DFT code's match a calculation with all the electrons."}, "notes": ["A Bader charge is not an oxidation state: in a salt it's usually smaller, and in an alloy it also counts how the atoms share the space.", "Our own script averages the atoms' charges, and gives any maximum of the density on a bond between two like atoms of a non-metal or metalloid to those atoms.", "The values leave out spin–orbit coupling.", "The remaining notes are on the crystal's structure and ground state.", "Without spin–orbit coupling, a narrow gap in r²SCAN+rVV10 of a compound of Sb, Te, Hg or Tl can be too wide as well as too narrow."], "structure": {"cell": {"a": 8.468, "b": 8.817, "c": 6.085}, "sites": [["Au", "2a", 0, 0, 0], ["Au", "4c", 0.25, 0.25, 0.4862], ["Nb", "2a", 0, 0, 0.495], ["Te", "4d", 0.2668, 0, 0.2345], ["Se", "4e", 0, 0.2304, 0.7309]], "relaxed_in": "r²SCAN+rVV10", "starting_structure": "a calculated one from the Open Quantum Materials Database"}, "values": {"mean_charges_e": {"Au": -0.25, "Nb": 1.49, "Te": 0.01, "Se": -0.39}, "mean_basin_volumes_Å3": {"Au": 26.6, "Nb": 15.0, "Te": 35.7, "Se": 30.4}}, "ground_state": {"method": "r²SCAN+rVV10", "program": "our DFT code", "energy_above_hull_meV_per_atom": 129, "magnetic_order": "none"}, "run_times": {"this_property": ["Our DFT code, r²SCAN+rVV10 single point with Bader charges (8 atoms, 180 k-points): 39 s on 4 vCPUs (AMD EPYC)."]}}